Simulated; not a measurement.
{"formula": "HgGa2I2", "space_group": "R-3m", "property": "refractive index and optical absorption", "method": {"name": "r²SCAN+rVV10 by independent particles, moved to HSE06's gap, without excitons, local fields, phonons or spin–orbit coupling", "program": "dft", "known_error": "In our tests on 54 crystals with direct gaps over 1.2 eV, it missed the refractive index measured below the gap by 3% on average, while Abbe numbers were about a quarter too high, and absorption near the edge was often only half the measured."}, "notes": ["Local fields would lower the index and the absorption most for light polarised perpendicular to its layers. In our tests on four layered semiconductors, that index less the one within the layers was 0.2 to 0.6 too high, so a large birefringence may be half the real one, and a small one many times too small or of the wrong sign. If p, d or f levels of Hg and I form a band edge, spin–orbit coupling mixes them, which can shrink the spread between polarisations.", "Coordinates of k are in the reciprocal axes of the conventional cell.", "The remaining notes are on the crystal's structure and ground state.", "With spin–orbit coupling a gap in r²SCAN+rVV10 is usually too narrow, so it needn't be nearer the real one than the gap without."], "caution": "Some of these results are doubtful; see the notes after them.", "values": {"refractive_index_at_long_wavelengths": 3.5, "electronic_permittivity": 12.3, "refractive_index_at_589_nm": 4.81, "refractive_index_at_589_nm_by_polarisation": {"across c": 5.32, "along c": 3.77}, "birefringence_at_long_wavelengths": 0.672, "birefringence_at_589_nm": 1.556, "abbe_number": null, "onset_of_direct_absorption_at_1_per_μm_eV": 1.78, "onset_above_band_gap_eV": 1.2, "onset_of_direct_absorption_at_10_per_μm_eV": 1.85, "direct_absorption_at_589_nm_per_μm": 30, "efficiency_of_an_ideal_solar_cell_0.5_μm_thick_by_direct_absorption_percent": 5.3}, "structure": {"cell": {"a": 4.421, "c": 28.356}, "sites": [["Hg", "3a", 0, 0, 0], ["Ga", "6c", 0, 0, 0.3854], ["I", "6c", 0, 0, 0.2254]], "relaxed_in": "r²SCAN+rVV10", "starting_structure": "a calculated one from the Alexandria database"}, "ground_state": {"method": "r²SCAN+rVV10", "program": "dft", "energy_above_hull_meV_per_atom": 86, "magnetic_order": "none"}, "notes_on_the_results": {"notes": ["Every transition is moved up by 0.17 eV, which makes the least direct gap 1.78 eV, as in HSE06. The band gap in HSE06 is 0.58 eV, and without phonons nothing is absorbed between the two.", "The transition across r²SCAN+rVV10's least direct gap, at a point near k = (0.11, 0, 0.81), is allowed: its Kane energy 2|p|²/m is 3.43 eV, as a mean over polarisations (5.1 across c and 0.07 along c).", "Some polarisation reaches 1 per μm at 1.78 eV, and at 2.15 eV all of them do, a spread of 0.37 eV. By axis, it is first reached at 1.78 eV across c and 2.15 eV along c.", "Up to 9 eV, the mean ε₂, smoothed by 0.1 eV, has peaks of 29 at 2.5 eV, 14 at 3.7 eV and 3.3 at 7.7 eV.", "Light of 589 nm lies above the direct gap, so the index there is the real part of a complex one, which we haven't tested and which can change fast with the wavelength. The mean index doesn't rise from 656 nm to 486, where it is 5.24 and 3.71, so it has no Abbe number.", "Sunlight (AM1.5G) offers 63.2 mA/cm² above the band gap of 0.58 eV, of which a film 500 nm thick on a mirror, with no reflection at its front, absorbs 20.1 by direct transitions. With only the radiative loss of a perfect absorber with that gap, a film's efficiency would be 5.3%. With so indirect a gap a real film also absorbs with a phonon's help, as silicon does, and could be far more efficient.", "Spin–orbit coupling, which is left out, narrows the least direct gap by 0.17 eV, and may move the onsets by as much. A solar cell's efficiency could be far from this one.", "The onsets share the error of HSE06's gap. In our tests on 27 semiconductors to which it gave under 1 eV, HSE06 missed the measured gap by 0.2 eV on average.", "The remaining notes are on the crystal's structure and ground state.", "In r²SCAN+rVV10, a gap as narrow as this crystal's is often half the real one, or less."]}, "run_times": {"this_property": ["HSE06 single point with band energies (5 atoms, 100 k-points, bands at 5 k-points): 25 s on 16 vCPUs (Intel Xeon).", "r²SCAN+rVV10 single point with independent-particle optics (5 atoms, 256 k-points, 69 bands, k·p interpolation between the k-points): 45 s on 4 vCPUs (Intel Xeon).", "r²SCAN+rVV10 single point with independent-particle optics (5 atoms, 256 k-points, 1 k-point for the optics, 11 empty bands): 23 s on 4 vCPUs (Intel Xeon).", "Together these used 11 vCPU-minutes."]}}